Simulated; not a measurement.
{"formula": "CaBi(BO3)2", "space_group": "R-3", "property": "refractive index and optical absorption", "method": {"name": "r²SCAN by independent particles, moved to HSE06's gap, without excitons, local fields, phonons or spin–orbit coupling", "program": "dft", "known_error": "We have no test on magnets, and in our tests on 54 other crystals with direct gaps over 1.2 eV, it missed the refractive index measured below the gap by 3% on average."}, "notes": ["The onsets share the error of HSE06's gap. We have no test on such magnets, and in our tests on 44 magnetic insulators of 3d metals HSE06 missed the measured gap by 0.7 eV on average.", "The remaining notes are on the crystal's structure and ground state.", "r²SCAN can choose the wrong magnetic order, or give one to a crystal that really has none."], "caution": "Some of these results are doubtful; see the notes after them.", "structure": {"cell": {"a": 5.021, "c": 16.737}, "sites": [["Ca", "3a", 0, 0, 0], ["Bi", "3b", 0, 0, 0.5], ["B", "6c", 0, 0, 0.2445], ["O", "18f", 0.0023, 0.2752, 0.246]], "relaxed_in": "r²SCAN", "starting_structure": "a calculated one from the Alexandria database"}, "values": {"refractive_index_at_long_wavelengths": 2.18, "electronic_permittivity": 4.76, "refractive_index_at_589_nm": 2.87, "refractive_index_at_589_nm_by_polarisation": {"across c": 3.25, "along c": 2.11}, "birefringence_at_long_wavelengths": 0.228, "birefringence_at_589_nm": 1.14, "abbe_number": null, "onset_of_direct_absorption_at_1_per_μm_eV": 1.28, "onset_above_band_gap_eV": 0.29, "onset_of_direct_absorption_at_10_per_μm_eV": 1.28, "direct_absorption_at_589_nm_per_μm": 1.5, "efficiency_of_an_ideal_solar_cell_0.5_μm_thick_by_direct_absorption_percent": 8.9}, "ground_state": {"method": "r²SCAN", "program": "dft", "energy_above_hull_meV_per_atom": 45, "magnetic_order": "antiferromagnetic"}, "notes_on_the_results": {"notes": ["Every transition is moved up by 0.70 eV, which makes the least direct gap 1.28 eV, as in HSE06. The band gap in HSE06 is 0.98 eV, and without phonons nothing is absorbed between the two.", "The transition across r²SCAN's least direct gap is weak: its Kane energy 2|p|²/m is 0.03 eV, as a mean over polarisations (0.01 across c and 0.07 along c). No transition at that point up to 3.0 eV higher has a mean Kane energy of 1 eV.", "Up to 8 eV, the mean ε₂, smoothed by 0.1 eV, has 6 peaks, of which the lowest in energy and the most prominent are 2.2 at 1.3 eV, 4.5 at 2.5 eV, 2.2 at 4.3 eV and 2.4 at 6.1 eV.", "Light of 589 nm lies above the direct gap, so the index there is the real part of a complex one, which we haven't tested and which can change fast with the wavelength. The mean index doesn't rise from 656 nm to 486, where it is 2.37 and 2.29, so it has no Abbe number.", "The mean indices, the absorption, its onsets and the efficiency are from n and k averaged over the three principal polarisations, whose permittivities are the eigenvalues of the complex tensor. The electronic permittivity is the mean of those eigenvalues in the static limit, and so needn't be the mean index squared. At 589 nm the three polarisations have indices of 2.11, 3.25 and 3.25, and coefficients 4πk/λ of 0.05, 2.3 and 2.3 per μm. Where the polarisations differ much, a real film or powder can be far from their mean, depending on its grains' size and orientation.", "Sunlight (AM1.5G) offers 49.1 mA/cm² above the band gap of 0.98 eV, of which a film 500 nm thick on a mirror, with no reflection at its front, absorbs 14.6 by direct transitions. With only the radiative loss of a perfect absorber with that gap, a film's efficiency would be 8.9%. With so indirect a gap a real film also absorbs with a phonon's help, as silicon does, and could be far more efficient. That is as uncertain as the absorption near the edge.", "The shift exceeds the gap that it corrects, so the strength of the absorption near the edge is uncertain. Where that absorption is strong, the index is uncertain too, even at long wavelengths. In a magnet one shift for all transitions is crude, and those within an ion's own shell, which colour many such crystals, are missing. Local fields, which are strong in a molecule or a molecular ion, would lower the index most along its bonds, and can halve the birefringence. If p, d or f levels of Bi form a band edge, spin–orbit coupling mixes them, which can brighten a weak or forbidden transition, though not one that parity forbids.", "The remaining notes are on the crystal's structure and ground state.", "Each spin is spread over several atoms or lies between them. The spin density's absolute value adds up to 1.11 μB per formula unit, and the moments within atomic spheres, without their signs, to 0.72. The state that counts as parallel spins has a net moment of 1.00 μB per formula unit.", "In r²SCAN, a gap as narrow as this crystal's is often half the real one, or less.", "By the formula's charges, its Bi has a partly filled s shell, so in the real crystal those ions may split into two valences, and have no moments. In our tests the lowest forms of BaBiO₃, SrBiO₃ and BiO₂ had two Bi sites and no moments."]}, "run_times": {"this_property": ["HSE06 single point with band energies (20 atoms, 32 k-points, bands at 4 k-points, spin-polarised): 62 s on 16 vCPUs (Intel Xeon).", "r²SCAN single point with independent-particle optics, 2 runs (20 atoms, 200 k-points, spin-polarised): 61 s (1 k-point for the optics, 36 empty bands) and 55 min (66 empty bands, k·p interpolation between the k-points) on 4 vCPUs (Intel Xeon).", "Together these used 4.0 vCPU-hours."]}}